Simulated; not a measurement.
{"formula": "CaAgScF6", "space_group": "P4_2nm", "property": "Seebeck coefficient against doping and temperature", "of": {"carriers": "holes"}, "method": {"name": "Boltzmann equation at a constant relaxation time, on HSE06's bands with spin–orbit coupling, as our own script fitted them to its levels and r²SCAN's", "program": "The DFT code and BoltzTraP2 26.3.1", "known_error": "In our only tests with gaps over 1 eV in r²SCAN, on three oxides and TiCoSb, whose gaps reach 2.2 eV, it fell short of all 14 measured coefficients, typically by a third. Our checks add no k-points between the lines that a note describes, so a value can occasionally be off by several times what they show, above all where many bands cross near an edge, as in a supercell."}, "notes": ["Each mass is that of one parabolic band with as many holes and the same conductivity or Seebeck coefficient.", "While one sign of carrier conducts, the coefficient depends on how the relaxation time changes with energy, and not on its length. The second set of values has scattering in proportion to the density of states, which in doped crystals missed measurements by more, nearly always falling short, and sometimes had the wrong sign.", "Doping only moves the Fermi level in the static crystal's bands, which is crude at 10²¹ per cm³. Phonon drag and polarons are left out, and whether the crystal can be so doped or so heated isn't calculated.", "The remaining notes are on the crystal's structure and ground state.", "r²SCAN puts Cu's and Ag's filled d levels too high, so such a compound's gap is typically 1 to 2 eV too narrow, and can close."], "caution": "Some of these results are doubtful; see the notes after them.", "values": {"net_doping_per_cm3": [1e+18, 1e+19, 1e+20, 1e+21], "seebeck_coefficient_microvolt_per_K": {"300 K": [813, 615, 416, 212], "600 K": [825, 627, 428, 224], "900 K": [830, 631, 432, 229]}, "seebeck_coefficient_with_scattering_by_density_of_states_microvolt_per_K": {"300 K": [836, 638, 439, 234], "600 K": [835, 637, 438, 233], "900 K": [835, 637, 438, 234]}, "seebeck_coefficient_by_axis_microvolt_per_K": {"a": {"300 K": [813, 615, 416, 212], "600 K": [825, 627, 428, 224], "900 K": [830, 631, 432, 229]}, "c": {"300 K": [null, null, null, null], "600 K": [null, null, null, null], "900 K": [null, null, null, null]}}, "conductivity_over_relaxation_time_1e18_per_ohm_m_s": {"300 K": [0.0043, 0.043, 0.43, 4.2], "600 K": [0.0033, 0.033, 0.33, 3.1], "900 K": [0.0024, 0.024, 0.24, 2.3]}, "conductivity_over_relaxation_time_by_axis_1e18_per_ohm_m_s": {"a": {"300 K": [0.0064, 0.064, 0.64, 6.3], "600 K": [0.0049, 0.049, 0.49, 4.7], "900 K": [0.0036, 0.036, 0.36, 3.4]}, "c": {"300 K": [null, null, null, null], "600 K": [null, null, null, null], "900 K": [null, null, null, null]}}, "fermi_level_below_the_valence_band_top_eV": {"300 K": [-0.2, -0.14, -0.08, -0.02], "600 K": [-0.43, -0.31, -0.19, -0.07], "900 K": [-0.67, -0.49, -0.32, -0.13]}, "conductivity_mass_in_electron_masses": {"300 K": [6.6, 6.6, 6.6, 6.7], "600 K": [8.6, 8.6, 8.6, 9.0], "900 K": [12, 12, 12, 12]}, "seebeck_mass_in_electron_masses": {"300 K": [12, 12, 12, 11], "600 K": [6.5, 6.5, 6.5, 5.9], "900 K": [4.5, 4.5, 4.5, 4.1]}, "highest_power_factor_over_relaxation_time_1e10_W_per_m_K2_s": {"300 K": 19, "600 K": 16, "900 K": 12}, "doping_at_that_power_factor_per_cm3": {"300 K": 1e+21, "600 K": 1e+21, "900 K": 1e+21}, "seebeck_coefficient_at_that_power_factor_microvolt_per_K": {"300 K": 212, "600 K": 224, "900 K": 229}, "gap_of_these_bands_eV": 5.07}, "structure": {"cell": {"a": 5.17, "c": 10.36}, "sites": [["Ag", "2a", 0, 0, 0], ["Ca", "2a", 0, 0, 0.3291], ["Sc", "2a", 0, 0, 0.6652], ["F", "4c", 0.1759, 0.1759, 0.5127], ["F", "4c", 0.196, 0.196, 0.8029], ["F", "4c", 0.2245, 0.2245, 0.1786]], "relaxed_in": "r²SCAN", "starting_structure": "a calculated one from the Alexandria database"}, "ground_state": {"method": "r²SCAN", "program": "dft", "energy_above_hull_meV_per_atom": 41, "magnetic_order": "none"}, "notes_on_the_results": {"notes": ["The holes are so heavy that they may hop rather than move in bands, which the calculation assumes.", "The bands are r²SCAN's, corrected by a fit to HSE06's own levels at 36 k-points. Near the edges the fit misses a point that is left out of it by about 1 meV, on average.", "The bands have a gap of 5.07 eV, against a gap of 3.54 eV in r²SCAN with spin–orbit coupling.", "Within 0.3 eV of their top, the valence bands have maxima at R (one valley, in one spin–orbit branch), at R (2 valleys, shared by 3 bands of one spin), at Γ (one valley, 0.29 eV lower) and at M (one valley, 0.30 eV lower). Valleys with a barrier of under 15 meV between them count as one. Where the coupling parts the spins, a valley that is named for a point may lie beside it. Where two bands cross, the interpolation can make the crossing look like a valley.", "The sums count the calculated bands' states within 1.2 eV of the band edges, with BoltzTraP2's limit on the Fermi function's argument (fd._FD_XMAX) set to 60. For the second set, our script finds the mean squared velocity at each energy in bins of 0.005 meV, on up to eight randomly shifted k-meshes.", "BoltzTraP2 interpolated the bands from 209 k-points that symmetry leaves distinct, and misses further points near the edges by about 1 meV. The crystal's lattice planes lie up to 10.4 Å apart, so each k-point near a band edge was put on a line of 12 across the zone, at right angles to those planes. As a check, the sums were repeated with lines of half as many, and with a Fourier series that is smoother from one line to the next, each time with other random shifts. That changes the given tables of Seebeck coefficients and conductivities by 4% or less, with a coefficient's size taken as at least 86 μV/K and at most 500. Any that it changes by over 5%, or doesn't give, is null, as is an axis's coefficient wherever its conductivity is. So is any mass or power factor that rests on one, or itself changes by over 10%, or whose best doping isn't settled. The values along an axis are null wherever it conducts under 2% as well as the best, since the fit's errors of a few meV can exceed the bands' own dispersion along it.", "The values without an axis are for grains of all orientations side by side. It can conduct under 5% as well along c as it does at best, so the coefficient there is of little use.", "The highest power factor is sought among the dopings of 10¹⁷ to 10²¹ per cm³ that give the coefficient the carriers' own sign, and leave the Fermi level within 0.5 eV of the gap. At 300, 600 and 900 K it is still rising at one of those limits."]}, "run_times": {"this_property": ["r²SCAN+SOC single point with band energies, 6 runs (18 atoms, 75 k-points): from 7 s (bands at 3 k-points) to 65 s (bands at 83 k-points) on 16 vCPUs, summing to 2.5 min.", "Gaussian-process model of a hybrid's correction to the bands, 3 runs: 1 to 2 s each on 4 vCPUs (AMD EPYC), summing to 4 s.", "HSE06+SOC single point with band energies, 3 runs (18 atoms, 16 k-points, light settings): from 2.1 min (bands at 9 k-points) to 2.7 min (bands at 12 k-points) on 32 vCPUs (Intel Xeon), summing to 7.0 min.", "r²SCAN+SOC single point with band energies, 2 runs (18 atoms, 75 k-points): 76 s (bands at 63 k-points) and 77 s (bands at 64 k-points) on 16 vCPUs (Intel Xeon).", "BoltzTraP2, band interpolation and Boltzmann transport, 3 runs (18 atoms, 22 bands): from 23 s to 27 s (both of those: 209 irreducible k-points) on 4 vCPUs (AMD EPYC), summing to 74 s.", "BoltzTraP2, band interpolation and search for valleys (18 atoms, 22 bands, 88 irreducible k-points): 3 s on 4 vCPUs (AMD EPYC).", "Together these used 5.2 vCPU-hours."]}}